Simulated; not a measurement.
{"formula": "Y4InTe2", "space_group": "Cmcm", "property": "Bader charges", "method": {"name": "r²SCAN+rVV10, with Bader's analysis of the density", "program": "our DFT code", "known_error": "In our tests on over 100 crystals, our DFT code's and VASP's mean charges of an element differed by 0.01 e in the median, and by about 0.3 e at most, in perchlorates, where our DFT code's match a calculation with all the electrons."}, "notes": ["Sites are numbered by element in the order of the structure's list, and are given only where an element's atoms differ by 0.05 e or more.", "A Bader charge is not an oxidation state: in a salt it's usually smaller, and in an alloy it also counts how the atoms share the space.", "Our own script averages the atoms' charges, and gives any maximum of the density on a bond between two like atoms of a non-metal or metalloid to those atoms.", "Electrons between the atoms, as in an electride, count as an atom's unless the density has a maximum there.", "The values leave out spin–orbit coupling."], "structure": {"cell": {"a": 4.208, "b": 13.95, "c": 14.482}, "sites": [["Y", "4a", 0, 0, 0], ["Y", "4c", 0, 0.439, 0.25], ["Y", "8f", 0, 0.2793, 0.6321], ["In", "4c", 0, 0.101, 0.25], ["Te", "8f", 0, 0.359, 0.0595]], "relaxed_in": "r²SCAN+rVV10", "starting_structure": "a calculated one from the Alexandria database"}, "values": {"mean_charges_e": {"Y": 1.4, "In": -2.21, "Te": -1.7}, "charges_of_unlike_sites_e": {"Y1": 1.57, "Y2": 1.45, "Y3": 1.29}, "mean_basin_volumes_Å3": {"Y": 20.9, "In": 48.2, "Te": 40.5}}, "ground_state": {"method": "r²SCAN+rVV10", "program": "our DFT code", "energy_above_hull_meV_per_atom": 109, "magnetic_order": "none"}, "run_times": {"this_property": ["Our DFT code, r²SCAN+rVV10 single point with Bader charges (14 atoms, 240 k-points): 22 s on 16 vCPUs (Intel Xeon)."]}}